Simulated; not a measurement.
{"formula": "BaCu6Ge2S8", "space_group": "Pbcm", "property": "point defect", "of": {"defect": "V on Cu's site", "site": ["Cu", "8e", 0.0517, 0.0042, 0.6285]}, "method": {"name": "r²SCAN supercell at one k-point, searched from several starting structures in PBEsol, corrected for its size, and set against HSE06's band edges", "program": "VASP 6.6.1, with our DFT code for the band edges and the permittivity, and pydefect 0.10.1 for the correction", "known_error": "Twenty-nine levels of Ti to Cu, nearly all in tetrahedral semiconductors, were 0.2 eV from measured ones on average, but both in gaps of over 3.5 eV were 0.8 too high; formation energies were 0.5 eV off for Schottky and Frenkel pairs, nearly all in halides, and a like calculation of neutral oxygen vacancies was 0.8 eV off."}, "notes": ["The remaining notes are on the crystal's structure and ground state.", "r²SCAN puts Cu's and Ag's filled d levels too high, so such a compound's gap is typically 0.6 to 1.1 eV too narrow, and can close."], "caution": "Some of these results are doubtful; see the notes after them.", "structure": {"cell": {"a": 6.109, "b": 11.979, "c": 17.485}, "sites": [["Ba", "4d", 0.0693, 0.2281, 0.25], ["Cu", "8e", 0.0517, 0.0042, 0.6285], ["Cu", "8e", 0.4424, 0.5926, 0.5469], ["Cu", "8e", 0.4924, 0.2059, 0.1247], ["Ge", "4c", 0.0082, 0.25, 0], ["Ge", "4d", 0.4566, 0.9573, 0.25], ["S", "4d", 0.1903, 0.4962, 0.25], ["S", "4d", 0.4219, 0.7716, 0.25], ["S", "8e", 0.2251, 0.63, 0.0556], ["S", "8e", 0.2285, 0.1656, 0.584], ["S", "8e", 0.3128, 0.0269, 0.1404]], "relaxed_in": "r²SCAN", "starting_structure": "a calculated one from the Materials Project"}, "values": {"host_band_gap_eV": 2.09, "stable_charges": [2, 1, -1, -2, -3], "further_charges_may_be_stable": true, "transition_levels": [{"charges": "+2/+1", "above_valence_band_eV": 0.5, "below_conduction_band_eV": 1.59}, {"charges": "+1/-1", "above_valence_band_eV": 1.7, "below_conduction_band_eV": 0.39}, {"charges": "-1/-2", "above_valence_band_eV": 2.07, "below_conduction_band_eV": 0.02}, {"charges": "-2/-3", "above_valence_band_eV": 2.08, "below_conduction_band_eV": 0.01}], "formation_energy_with_fermi_level_at_valence_band_top_eV": {"+2": 0.72, "+1": 1.22, "0": 2.95, "-1": 4.62, "-2": 6.68, "-3": 8.77, "-4": 11.12}, "formation_energy_with_fermi_level_in_mid_gap_eV": 2.27, "growth_for_these_energies": {"favours_the_defect": "most", "chemical_potentials_from_elements_at_0_K_eV": {"V": -2.5, "Cu": 0.0}, "in_equilibrium_with": ["the phases into which the crystal would decompose, in its place", "elemental Cu", "elemental Ge", "solid Cu₃GeS₄ from Alexandria", "solid Cu₁₃Ge₃VS₁₆"]}, "unpaired_electrons": {"+2": 2, "+1": 3, "-1": 3, "-2": 2, "-3": 3}, "capture_of_a_carrier": {"charge_before": 2, "captures": "electron", "zero_phonon_line_eV": 1.59, "relaxation_energy_eV": 0.25, "mean_phonon_energy_meV": 24, "huang_rhys_factor": 10.4, "classical_barrier_to_nonradiative_capture_eV": 1.84, "emission_peak_if_radiative_eV": 1.35, "emission_width_at_300_K_eV": 0.27}}, "ground_state": {"method": "r²SCAN", "program": "our DFT code", "energy_above_hull_meV_per_atom": 24, "magnetic_order": "none"}, "notes_on_the_results": {"notes": ["Charges from +4 to −4 were calculated, in a supercell of 136 atoms whose images lie 12.2 Å apart. There, at one mean-value k-point, away from Γ, VASP relaxed 56 defect structures with PBEsol, and then, with r²SCAN, the best at each charge that the defect held. A relaxation stops, often at its first step in the second functional, once it is predicted to gain under 4 meV more in the first or 8 meV in the second, and that gain is counted. One that runs out of steps may have up to 50 meV left. The size correction (after Kumagai and Oba) uses a static permittivity of 11.2 to 12.6 by axis. Of three sites it is on the one that is lowest at a charge of +4, by 0.17 and 0.21 eV in PBEsol. Its other charges were started only there, and on another site its levels may differ.", "Aligned by the mean electrostatic potential, HSE06's valence-band top lies 0.71 eV below r²SCAN's, and its conduction-band bottom 0.17 eV above r²SCAN's, whose gap is 1.21 eV with the supercell's settings. Unless it is said below, a deep level stays put while those edges move, so its depth changes by that edge's shift.", "The level (+1/−1) takes more than one electron at once, but there the charge 0 lies 0.03 eV higher, so near that a negative U isn't shown.", "At a charge of +2, with two unpaired electrons and 84% of the atoms' spin on one V, it has 4 S at 2.32 to 2.38 Å, where Cu had 4 S at 2.27 to 2.35 Å. At a charge of +1, with three unpaired electrons and 90% of the atoms' spin on one V, it has 4 S at 2.36 to 2.40 Å, where Cu had 4 S at 2.27 to 2.35 Å, and lies 0.3 Å off the site. At a charge of −1, with three unpaired electrons and 87% of the atoms' spin on one V, it has 4 S at 2.32 to 2.40 Å, where Cu had 4 S at 2.27 to 2.35 Å, and lies 0.5 Å off the site, and one S atom has moved 1.2 Å off its site. At a charge of −2, with two unpaired electrons and 79% of the atoms' spin on one V, it has 4 S at 2.23 to 2.49 Å and 1 Ge at 2.69 Å, where Cu had 4 S at 2.27 to 2.35 Å, and lies 0.6 Å off the site, and 2 S atoms have moved 0.8 to 1.1 Å off their sites. At a charge of −3, with three unpaired electrons and 88% of the atoms' spin on one V, it has 4 S at 2.33 to 2.46 Å and 1 Ge at 2.70 Å, where Cu had 4 S at 2.27 to 2.35 Å, and lies 0.6 Å off the site, and 2 S atoms have moved 0.9 to 1.1 Å off their sites.", "These energies put the crystal 24 meV per atom above its competing phases of other formulas, which is within the functional's error, so it is taken as level with them, which narrows the chemical potentials' range or fixes them.", "At a charge of +2 the defect can capture an electron from the conduction-band bottom, which frees 1.59 eV. The atoms then move, by 3.9 amu^½ Å in mass-weighted distance, and give 0.25 eV to phonons, so the emission peaks at 1.35 eV. Of that relaxation, 0.04 eV is the correction for the cell's size, mostly for the ions' polarisation beyond it. The motion and its forces are only those within the cell. By the forces that set off that motion, the phonons' mean energy is 24 meV, and so the Huang–Rhys factor is 10. That makes the band 0.18 eV wide at half its height in the cold, and 0.27 eV at 300 K. The two states' parabolas cross 1.8 eV up, which is the classical barrier to capture without light. Any error in HSE06's gap passes into these energies. Stiff modes rule the phonons' mean energy, so the Huang–Rhys factor is a lower bound. This isn't the light of a transition within V's own d or f shells, which wasn't calculated. In our tests in GaN, this method's emission peaks were 0.15 to 0.9 eV too low.", "Where V has a partly filled d or f shell, its levels are less sure, since r²SCAN misplaces such a shell. That near the conduction-band bottom, and at so high a charge, (−1/−2) and (−2/−3) may not lie in the gap at all, given the error of the correction for the cell's size.", "With the Fermi level at the valence-band top, the formation energy is 2.77 eV at a charge of +4. By these runs that charge is never stable, and in a larger cell the defect may not keep it.", "At a charge of −4, where it isn't stable, the last carriers may be the band's own, which only so small a cell holds near the defect. The level (+2/+1) lies inside r²SCAN's own valence band, and would leave the gap if it moved with that edge to HSE06's. The level (−1/−2) lies inside r²SCAN's own conduction band, and would leave the gap if it moved with that edge to HSE06's. The level (−2/−3) lies inside r²SCAN's own conduction band, and would leave the gap if it moved with that edge to HSE06's. The charge −2 is stable by only 0.01 eV, which is within this method's error, so it may not be stable at all. Only the nearest neighbours are listed, so longer bonds may be left out."]}, "run_times": {"this_property": ["Our DFT code, r²SCAN single point (68 atoms, 8 k-points): 21 s on 16 vCPUs (AMD EPYC).", "Our DFT code, HSE06 single point with band energies (68 atoms, 4 k-points, bands at 3 k-points): 11 min on 32 vCPUs (AMD EPYC).", "Our DFT code, r²SCAN single point with band energies (68 atoms, 20 k-points, bands at 4 k-points): 33 s on 16 vCPUs (AMD EPYC).", "Our DFT code, r²SCAN DFPT Γ-point phonons, permittivity and Born charges with their ground state (68 atoms, 24 k-points, further k-points of its own for the field's response): 22 min on 16 vCPUs (AMD EPYC).", "pydefect, finite-size charge corrections, 65 runs: 2 to 5 s each on 4 vCPUs, summing to 3.4 min.", "Its runs, timed or not, include those on the perfect crystal, and any on an element, but not those behind its hull of competing phases."]}}